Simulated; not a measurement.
{"material": "Y(0001) on Hf-ended HfB₂(0001) (aluminium diboride structure)", "family": "metal films on borides", "design": {"metal": "Y(0001)", "substrate": "HfB2(0001):Hf"}, "interface": "Y(0001) on Hf-ended HfB₂(0001) (aluminium diboride structure)", "metal_structure": "hcp", "model": "A clean film on a clean face, at 0 K. It is strained to a common cell with at least six of its atoms to a layer, and never to a smaller one or a multiple of that, even where the two lattices match, so it usually meets the face at many different sites. The work of adhesion is the work to part them, or twice the metal's surface energy if that is less. The contact angle follows from it by the Young–Dupré equation.", "method": "r²SCAN+rVV10 with PAW at 450 eV, in the DFT code. The learned potential PET-MAD searched for the face's reconstruction and the film's placing, and DFT relaxed the lowest that it found, with the ceramic's lower half held and the film's outer layers rigid. There is no dipole correction. Each material's crystal and surface energy, and an insulator's band edges, were calculated once beforehand, and aren't among this design's timed runs.", "check_against_measurements": {"summary": "The work of adhesion was compared with published wetting, mostly read at second hand (Samsonov 1973, Passerone 2006 and 2007, and others). Nearly all is of liquid drops, whose works were divided by 0.78, the median ratio of the liquids' measured tensions to the calculated surface energies. On 18 pairs, changes were 1.21 J/m² off, against 1.36 for predicting none. All 18 were calculated to wet fully, though 13 were measured at over 90°, perhaps on oxidised faces. Each value is then twice the metal's surface energy, whatever the substrate. With one disputed pair, Cu on TiB₂, the method is no better than predicting no change. The height is unchecked. Those pairs are all on TiB₂, ZrB₂ and HfB₂, so the other borides are unchecked, as are films of Sb, Bi and compounds.", "properties": {"work of adhesion": {"bar": "missed, with an error in a change of 1.21 J/m² where at most 0.45 was allowed, and 55% of signs right where 80% were needed", "least_change_taken_as_resolved": "1.3 J/m²"}}}, "known_limit": "The work to part is the strained film's, while the metal's surface energy is the unstrained one. The contact angle, the cap on the work of adhesion and any interface energy therefore mix the two, and may be biased where the strain changes the film's area by over 5%, as it does in this cell. The size of that bias wasn't calculated.", "work_of_adhesion_J_per_m2": 2.42, "work_to_part_J_per_m2": 3.19, "work_to_part_before_sides_relax_J_per_m2": 3.21, "work_to_part_by_PET_MAD_J_per_m2": 3.11, "given_back_as_sides_relax_J_per_m2": {"film": 0.01, "ceramic": 0.01}, "contact_angle_degrees": 0, "metal_surface_energy_J_per_m2": 1.21, "ceramic_surface_energy_mean_of_both_faces_J_per_m2": 4.41, "first_layer_above_highest_ceramic_atom_angstrom": 2.92, "first_layer_to_nearest_ceramic_atom": {"Y–Hf": {"least_angstrom": 3.1, "mean_angstrom": 3.19, "film_atoms": 7, "film_atoms_near_the_least": 7, "near_means_within_angstrom": 0.35}, "Y–B": {"least_angstrom": 4.64, "mean_angstrom": 4.72, "film_atoms": 7, "film_atoms_near_the_least": 6, "near_means_within_angstrom": 0.35}}, "in_the_top_angstrom_of_a_cell_of_the_bare_face": "1 Hf", "area_angstrom2": 76.5, "film_principal_strains": [-0.0313, -0.0313], "angle_as_laid_between_film_shortest_in_plane_bond_and_face_shortest_repeat_degrees": 19.1, "k_mesh": [3, 3, 1], "structure_relaxed_by_PET_MAD": {"cell_angstrom": [[9.397, 0.0, 0.0], [4.699, 8.138, 0.0], [0.0, 0.0, 31.27]], "elements": ["Hf", "Hf", "Hf", "Hf", "Hf", "Hf", "Hf", "Hf", "Hf", "B", "B", "B", "B", "B", "B", "B", "B", "B", "B", "B", "B", "B", "B", "B", "B", "B", "B", "Hf", "Hf", "Hf", "Hf", "Hf", "Hf", "Hf", "Hf", "Hf", "B", "B", "B", "B", "B", "B", "B", "B", "B", "B", "B", "B", "B", "B", "B", "B", "B", "B", "Hf", "Hf", "Hf", "Hf", "Hf", "Hf", "Hf", "Hf", "Hf", "B", "B", "B", "B", "B", "B", "B", "B", "B", "B", "B", "B", "B", "B", "B", "B", "B", "B", "Y", "Y", "Y", "Y", "Y", "Y", "Y", "Y", "Y", "Y", "Y", "Y", "Y", "Y", "Y", "Y", "Y", "Y", "Y", "Y", "Y", "Y", "Y", "Y", "Y", "Y", "Y", "Y"], "positions_angstrom": [[4.735, 8.106, 14.072], [1.527, 2.737, 14.07], [3.13, 5.422, 14.013], [7.837, 8.146, 14.123], [4.663, 2.701, 14.073], [6.263, 5.385, 14.074], [11.014, 8.164, 14.065], [7.837, 2.721, 14.108], [9.406, 5.479, 14.065], [4.707, 6.328, 12.347], [1.57, 0.906, 12.364], [3.125, 3.613, 12.348], [7.83, 6.337, 12.363], [4.699, 0.907, 12.363], [6.264, 3.612, 12.36], [10.963, 6.342, 12.346], [7.842, 0.911, 12.359], [9.391, 3.627, 12.359], [6.273, 7.23, 12.362], [3.124, 1.808, 12.362], [4.7, 4.515, 12.347], [9.4, 7.248, 12.36], [6.267, 1.814, 12.362], [7.832, 4.524, 12.362], [12.537, 7.24, 12.346], [9.395, 1.809, 12.362], [10.955, 4.526, 12.347], [0.004, 0.003, 10.624], [1.563, 2.714, 10.624], [3.132, 5.427, 10.623], [3.132, 0.003, 10.625], [4.697, 2.712, 10.624], [6.267, 5.426, 10.624], [6.266, 0.006, 10.624], [7.831, 2.716, 10.624], [9.394, 5.431, 10.625], [4.698, 6.33, 8.891], [1.566, 0.904, 8.891], [3.132, 3.617, 8.891], [7.831, 6.33, 8.891], [4.698, 0.904, 8.891], [6.265, 3.617, 8.891], [10.963, 6.33, 8.891], [7.831, 0.904, 8.891], [9.397, 3.617, 8.891], [6.265, 7.234, 8.891], [3.132, 1.808, 8.891], [4.698, 4.521, 8.891], [9.397, 7.234, 8.891], [6.265, 1.808, 8.891], [7.831, 4.521, 8.891], [12.529, 7.234, 8.891], [9.397, 1.808, 8.891], [10.963, 4.521, 8.891], [0.0, 0.0, 7.114], [1.566, 2.713, 7.114], [3.132, 5.425, 7.114], [3.132, 0.0, 7.114], [4.698, 2.713, 7.114], [6.265, 5.425, 7.114], [6.265, 0.0, 7.114], [7.831, 2.713, 7.114], [9.397, 5.425, 7.114], [4.699, 6.33, 5.5], [1.567, 0.905, 5.5], [3.133, 3.617, 5.5], [7.832, 6.33, 5.5], [4.699, 0.905, 5.5], [6.265, 3.617, 5.5], [10.964, 6.33, 5.5], [7.832, 0.905, 5.5], [9.398, 3.617, 5.5], [6.264, 7.233, 5.5], [3.132, 1.808, 5.5], [4.698, 4.521, 5.5], [9.396, 7.233, 5.5], [6.264, 1.808, 5.5], [7.83, 4.521, 5.5], [12.529, 7.233, 5.5], [9.396, 1.808, 5.5], [10.962, 4.521, 5.5], [13.203, 9.03, 17.01], [16.708, 10.125, 17.005], [17.3, 13.648, 17.094], [20.03, 11.324, 17.003], [20.619, 14.858, 17.007], [23.322, 12.374, 17.007], [19.228, 7.744, 17.008], [18.621, 15.186, 19.977], [17.286, 8.202, 20.005], [17.968, 11.699, 19.974], [20.627, 9.36, 19.98], [21.32, 12.858, 19.98], [14.607, 10.517, 19.984], [24.668, 14.001, 19.968], [13.258, 8.982, 22.928], [16.614, 10.145, 22.928], [17.286, 13.632, 22.928], [19.97, 11.307, 22.928], [20.642, 14.795, 22.928], [23.326, 12.47, 22.928], [19.299, 7.819, 22.928], [18.628, 15.182, 25.77], [17.286, 8.207, 25.77], [17.957, 11.695, 25.77], [20.642, 9.37, 25.77], [21.313, 12.857, 25.77], [14.601, 10.532, 25.77], [24.669, 14.02, 25.77]]}, "structure_relaxed_by_DFT": {"cell_angstrom": [[9.397, 0.0, 0.0], [4.699, 8.138, 0.0], [0.0, 0.0, 31.27]], "elements": ["Hf", "Hf", "Hf", "Hf", "Hf", "Hf", "Hf", "Hf", "Hf", "B", "B", "B", "B", "B", "B", "B", "B", "B", "B", "B", "B", "B", "B", "B", "B", "B", "B", "Hf", "Hf", "Hf", "Hf", "Hf", "Hf", "Hf", "Hf", "Hf", "B", "B", "B", "B", "B", "B", "B", "B", "B", "B", "B", "B", "B", "B", "B", "B", "B", "B", "Hf", "Hf", "Hf", "Hf", "Hf", "Hf", "Hf", "Hf", "Hf", "B", "B", "B", "B", "B", "B", "B", "B", "B", "B", "B", "B", "B", "B", "B", "B", "B", "B", "Y", "Y", "Y", "Y", "Y", "Y", "Y", "Y", "Y", "Y", "Y", "Y", "Y", "Y", "Y", "Y", "Y", "Y", "Y", "Y", "Y", "Y", "Y", "Y", "Y", "Y", "Y", "Y"], "positions_angstrom": [[4.721, 8.12, 14.043], [1.536, 2.724, 14.05], [3.13, 5.422, 14.025], [7.832, 8.14, 14.093], [4.673, 2.7, 14.047], [6.266, 5.397, 14.051], [10.99, 8.156, 14.045], [7.832, 2.714, 14.09], [9.398, 5.457, 14.042], [4.702, 6.326, 12.372], [1.568, 0.903, 12.381], [3.128, 3.614, 12.373], [7.83, 6.332, 12.38], [4.696, 0.903, 12.38], [6.265, 3.614, 12.374], [10.963, 6.334, 12.371], [7.834, 0.906, 12.374], [9.394, 3.618, 12.374], [6.268, 7.232, 12.375], [3.128, 1.806, 12.375], [4.698, 4.516, 12.373], [9.397, 7.239, 12.374], [6.266, 1.81, 12.379], [7.83, 4.52, 12.379], [12.533, 7.235, 12.371], [9.396, 1.809, 12.379], [10.959, 4.523, 12.372], [0.002, -0.001, 10.645], [1.564, 2.713, 10.644], [3.132, 5.425, 10.643], [3.132, 0.0, 10.642], [4.697, 2.712, 10.645], [6.265, 5.423, 10.644], [6.266, 0.002, 10.644], [7.831, 2.713, 10.642], [9.397, 5.428, 10.644], [4.698, 6.33, 8.891], [1.566, 0.904, 8.891], [3.132, 3.617, 8.891], [7.831, 6.33, 8.891], [4.698, 0.904, 8.891], [6.265, 3.617, 8.891], [10.963, 6.33, 8.891], [7.831, 0.904, 8.891], [9.397, 3.617, 8.891], [6.265, 7.234, 8.891], [3.132, 1.808, 8.891], [4.698, 4.521, 8.891], [9.397, 7.234, 8.891], [6.265, 1.808, 8.891], [7.831, 4.521, 8.891], [12.529, 7.234, 8.891], [9.397, 1.808, 8.891], [10.963, 4.521, 8.891], [0.0, 0.0, 7.114], [1.566, 2.713, 7.114], [3.132, 5.425, 7.114], [3.132, 0.0, 7.114], [4.698, 2.713, 7.114], [6.265, 5.425, 7.114], [6.265, 0.0, 7.114], [7.831, 2.713, 7.114], [9.397, 5.425, 7.114], [4.699, 6.33, 5.5], [1.567, 0.905, 5.5], [3.133, 3.617, 5.5], [7.832, 6.33, 5.5], [4.699, 0.905, 5.5], [6.265, 3.617, 5.5], [10.964, 6.33, 5.5], [7.832, 0.905, 5.5], [9.398, 3.617, 5.5], [6.264, 7.233, 5.5], [3.132, 1.808, 5.5], [4.698, 4.521, 5.5], [9.396, 7.233, 5.5], [6.264, 1.808, 5.5], [7.83, 4.521, 5.5], [12.529, 7.233, 5.5], [9.396, 1.808, 5.5], [10.962, 4.521, 5.5], [13.227, 9.025, 16.983], [16.686, 10.123, 17.004], [17.283, 13.627, 17.12], [20.019, 11.29, 16.976], [20.603, 14.844, 16.997], [23.283, 12.394, 16.988], [19.243, 7.74, 17.006], [18.615, 15.197, 19.925], [17.282, 8.196, 19.922], [17.977, 11.686, 19.926], [20.635, 9.351, 19.913], [21.301, 12.855, 19.913], [14.61, 10.526, 19.915], [24.652, 13.991, 19.926], [13.258, 8.979, 22.827], [16.614, 10.142, 22.827], [17.286, 13.629, 22.827], [19.97, 11.304, 22.827], [20.642, 14.792, 22.827], [23.326, 12.467, 22.827], [19.299, 7.816, 22.827], [18.628, 15.179, 25.669], [17.286, 8.204, 25.669], [17.957, 11.692, 25.669], [20.642, 9.366, 25.669], [21.313, 12.854, 25.669], [14.601, 10.529, 25.669], [24.669, 14.017, 25.669]]}, "work_of_adhesion_is_capped": "The calculated work to part is larger than the metal's own work of cohesion, so the work of adhesion is the latter. The work to part is the interface's, and a margin of under about 0.1 J/m² doesn't settle which would break first.", "run_times": ["search of a film's placings with PET-MAD (109 atoms): 30 s on 16 vCPUs (AMD EPYC).", "r²SCAN+rVV10 relaxation of a slab, 5 runs (28 to 109 atoms): 38 to 203 s each on 16 vCPUs (AMD EPYC, Intel Xeon)."]}